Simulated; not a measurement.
{"material": "amorphous Hf₆₄Sr₃₆ oxide", "family": "amorphous high-κ oxides", "design": {"base": "Hf", "second": "Sr", "second_percent": 36, "third": null, "third_percent": 0, "fourth": null, "fourth_percent": 0, "nitrogen": 0}, "nominal_atomic_percent": {"Hf": 24.24, "O": 62.12, "Sr": 13.64}, "method": "The learned potential PET-MAD-S 1.6 cooled 6 melts of about 99 atoms (starting temperature 4400 to 4500 K) at 97 to 290 K/ps, with its pressure corrected to DFT's, to 45% of their starting temperature, and then to 300 K in a few ps. r²SCAN+rVV10 then relaxed each glass's atoms and volume at 0 K. Springs kept the hot anions from pairing. So fast a quench leaves more disorder than a real glass has, and the composition may really crystallise or unmix. VASP then calculated the cells in r²SCAN+rVV10 at one k-point, without spin. A cell counts as relaxed if no force is over 0.15 eV/Å. A learned potential proposes how the ions follow a strain or a field, and directions in which it slides are pinned. That can leave one cell's modulus a fifth too high. The moduli are Voigt's averages, an upper bound. Neighbours are counted within 1.32 times the cation's usual distance to its three nearest anions, and their means are over the cations. The mean bond length averages each kind of bond's median. The formation energy is from the elements' crystals and molecules, whose runs had their own cutoff and k-meshes, with no correction. The electrons' responses are plain r²SCAN's. The spectrum is of independent electrons on a finer mesh, with the empty bands raised by HSE06's shift. Tauc's line is fitted where α is 30,000 to 200,000 per cm, and no gap is given where it ends well below the cells' lowest transitions. The index is at 633 nm, from ε∞ in a finite field, with that spectrum's dispersion.", "check_against_measurements": {"summary": "Against measurements on dense films and bulk glasses of oxides and oxynitrides, this method's mean error, and its root-mean-square error in a change, were: density 1% low and 5% (45 cases); Young's modulus 18% low and 21% (29 cases); index 1% high and 3% (34 cases); dielectric constant κ 3% low and 37% (76 cases); Tauc gap 13% low and 23% (31 cases, and 1 with no value). Over amorphous materials of all sorts, they were 1% high and 2% for 50 bond lengths, and 1% high and 13% for 53 coordination numbers. No formation energy or thermal conductivity was compared.", "properties": {"density": {"bar": "met", "least_change_taken_as_resolved": "12%"}, "Young's modulus": {"bar": "missed, with an error in a change of 21% (23% among films), against a bar of 11% and 64% for predicting no change", "least_change_taken_as_resolved": "26%"}, "refractive index": {"bar": "missed, with an error in a change of 4.1% among films, against a bar of 3.5% and 19% for predicting no change", "least_change_taken_as_resolved": "7%"}, "dielectric constant κ": {"bar": "missed, with an error in a change of 37% (45% among films), against a bar of 15% and 90% for predicting no change", "least_change_taken_as_resolved": "57%"}, "Tauc gap": {"bar": "missed, with an error in a change of 23%, against a bar of 9% and 39% for predicting no change", "least_change_taken_as_resolved": "26%"}, "mean bond length": {"bar": "missed, with an error in a change of 2.7% among films, against a bar of 2% and 22% for predicting no change", "least_change_taken_as_resolved": "4%"}, "mean coordination number": {"bar": "missed, with an error in a change of 13% (15% among films), against a bar of 10% and 69% for predicting no change", "least_change_taken_as_resolved": "17%"}}}, "density_g_per_cm3": {"mean": 7.451, "standard_error": 0.046, "cells": 6}, "youngs_modulus_gpa": {"mean": 100.509, "standard_error": 4.33, "cells": 5}, "refractive_index": {"mean": 1.938, "standard_error": 0.006, "cells": 4}, "static_dielectric_constant": {"mean": 15.847, "standard_error": 0.633, "cells": 4}, "tauc_gap_ev": {"mean": 5.466, "standard_error": 0.046, "cells": 4}, "mean_coordination": {"mean": 6.311, "standard_error": 0.042, "cells": 6}, "mean_bond_length_angstrom": {"mean": 2.278, "standard_error": 0.006, "cells": 6}, "formation_energy_ev_per_atom": {"mean": -3.602, "standard_error": 0.005, "cells": 6}, "reuss_lower_bound_on_youngs_modulus_gpa": 90.825, "neighbours": {"Hf": {"O": {"number": 5.938, "median_distance_angstrom": 2.08}}, "O": {"Hf": {"number": 2.317, "median_distance_angstrom": 2.08}, "Sr": {"number": 1.531, "median_distance_angstrom": 2.577}}, "Sr": {"O": {"number": 6.975, "median_distance_angstrom": 2.577}}}, "spectrum": {"note": "Near and below the gap it includes the defect states that so fast a quench leaves.", "photon_energy_ev": [4.5, 5.0, 5.5, 6.0, 6.5, 7.0, 7.5, 8.0, 8.5], "epsilon_2": [0.0, 0.001, 0.062, 0.333, 1.112, 2.366, 3.685, 4.434, 4.651]}, "notes_on_the_results": {"remarks": ["1 of the 6 melts showed Bragg peaks at first, and ended amorphous only when cooled again, faster.", "Cell 5 gave no elastic constants. They came out unstable, which this method's noise can cause.", "HSE06's highest filled and lowest empty levels at Γ, which may be a defect's, lie 5.22, 5.10, 4.99, 5.10 eV apart in the cells. It puts the six levels on each side of the gap 1.07 eV further apart, on average, than r²SCAN does.", "Tauc's line is fitted to the cells' mean r²SCAN spectrum of independent electrons, raised by that much, where α is 30,000 to 200,000 cm⁻¹. α first reaches 10,000 cm⁻¹ at 5.60 eV and 100,000 cm⁻¹ at 6.35 eV.", "The cells' own indices are 1.947, 1.944, 1.920, 1.941, and those cells' mean density is 7.397 g/cm³."]}, "run_times": ["melt and quench on the learned potential PET-MAD-S 1.6 (with VASP's single points, to correct its pressure), 6 runs (98 to 100 atoms): 5,362 to 25,077 s each on 4 vCPUs (AMD EPYC).", "r²SCAN+rVV10 relaxation in VASP, 6 runs (98 to 100 atoms): 367 to 4,368 s each on 16 vCPUs (AMD EPYC, Intel Xeon).", "r²SCAN response to a field in VASP, 4 runs (98 to 100 atoms): 1,172 to 2,372 s each on 16 vCPUs (AMD EPYC, Intel Xeon).", "r²SCAN+rVV10 force constants in VASP, 4 runs (98 to 100 atoms): 649 to 926 s each on 16 vCPUs (AMD EPYC, Intel Xeon).", "r²SCAN+rVV10 elastic constants in VASP, 5 runs (98 to 100 atoms): 997 to 2,417 s each on 16 vCPUs (AMD EPYC, Intel Xeon).", "HSE06 levels in VASP, 4 runs (98 to 100 atoms): 327 to 463 s each on 16 vCPUs (AMD EPYC).", "r²SCAN optical spectrum in VASP, 4 runs (98 to 100 atoms): 571 to 1,067 s each on 16 vCPUs (AMD EPYC, Intel Xeon).", "r²SCAN+rVV10 elastic constants in VASP, with no result: 1,559 s on 16 vCPUs (AMD EPYC)."]}